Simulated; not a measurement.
{"formula": "Sc3HfAs4", "space_group": "Cmmm", "property": "relaxed structure and formation energy", "method": {"name": "r²SCAN", "program": "dft", "known_error": "On compounds other than oxides and halides in our tests, it missed measured formation enthalpies by 0.06 eV per atom and volumes by 1.6% on average. Its competing phases and elements may have used any of our builds. Put on one zero, their energies agreed within 0.13 meV per atom in nine of ten, but about one magnetic run in fifty ended in another state."}, "notes": ["A learned potential took the relaxation's first steps, and DFT finished it. No distortion of lower symmetry was looked for, except any that an order of spins or orbitals brings, so the crystal may be unstable against one.", "The values with spin–orbit coupling rest on a further run, with no atom moved. All the others leave it out.", "The hull is built from a list of measured and predicted phases of these elements, in the same method. Most of those were relaxed by a learned potential and then loosely by DFT, which in a few left the potential's cell as it was.", "In our tests the cohesive energies of 22 transition metals missed by 0.4 eV per atom on average, and a compound carries its elements' errors in proportion.", "The states at the Fermi level are averaged over about 0.1 eV.", "A label such as Sc1 counts that element's sites, in the structure's order.", "The formation energy is relative to hcp Sc (ferromagnetic in r²SCAN, unlike the real metal; the moments lower that metal by about 40 meV per Sc atom), hcp Hf and black As (not its usual form).", "Our list of phases has no other structure of this formula, so none was compared."], "structure": {"cell": {"a": 7.715, "b": 10.886, "c": 3.85}, "sites": [["Sc", "2a", 0, 0, 0], ["Sc", "4f", 0.25, 0.25, 0.5], ["Hf", "2b", 0.5, 0, 0], ["As", "4h", 0.2517, 0, 0.5], ["As", "4i", 0, 0.2511, 0]], "relaxed_in": "r²SCAN", "before_relaxation": {"source": "a calculated one from the Alexandria database", "space_group": "Cmmm", "cell": {"a": 7.728, "b": 10.906, "c": 3.863}, "sites": [["Sc", "2a", 0, 0, 0], ["Sc", "4f", 0.25, 0.25, 0.5], ["Hf", "2b", 0.5, 0, 0], ["As", "4h", 0.2512, 0, 0.5], ["As", "4i", 0, 0.2508, 0]]}}, "values": {"formation_energy_eV_per_atom": -1.502, "energy_above_hull_meV_per_atom": 0, "cohesive_energy_eV_per_atom": 5.24, "band_gap_eV": 0.0, "states_at_fermi_level_per_eV_per_atom": 0.22, "unenhanced_sommerfeld_coefficient_mJ_per_K2_per_mol_of_atoms": 0.52, "density_g_per_cm3": 6.3, "volume_Å3_per_atom": 20.21, "magnetic_order": "none", "formation_energy_with_spin_orbit_eV_per_atom": -1.502, "band_gap_with_spin_orbit_eV": 0.0, "states_at_fermi_level_with_spin_orbit_per_eV_per_atom": 0.22, "dimensions_of_bonding": 3, "is_polar": false, "nearest_neighbours_Å": {"Hf–As": 2.71, "Sc–As": 2.72}, "neighbours": {"Sc1": "6 As at 2.73 Å [ScAs₆ octahedron]", "Sc2": "6 As (2 at 2.72 and 4 at 2.73 Å) [ScAs₆ octahedron]", "Hf": "6 As (2 at 2.71 and 4 at 2.72 Å) [HfAs₆ octahedron]", "As1": "2 Hf at 2.72 Å and 4 Sc (2 at 2.72 and 2 at 2.73 Å)", "As2": "1 Hf at 2.71 Å and 5 Sc at 2.73 Å"}, "shortest_distances_of_other_pairs_Å": {"Sc–Sc": 3.85, "Hf–Hf": 3.85, "Sc–Hf": 3.85}, "lowest_mixture_of_other_formulas": [{"formula": "Sc5HfAs6", "space_group": "C2/m", "share_of_atoms": 0.9, "formation_energy_eV_per_atom": -1.54, "structure_is_from": "Alexandria"}, {"formula": "HfAs", "space_group": "P6_3/mmc", "share_of_atoms": 0.1, "formation_energy_eV_per_atom": -1.151, "structure_is_from": "the Materials Project"}], "energy_above_that_mixture_meV_per_atom": -1}, "notes_on_the_results": {"notes": ["Through its 6 As, Sc1 shares edges with 10 Sc and 2 Hf, and corners with 6 Hf. Through its 6 As, Sc2 shares edges with 8 Sc and 4 Hf, and corners with 6 Sc (Sc–As–Sc 179 to 180°). Through its 6 As, Hf shares edges with 10 Sc and 2 Hf, and corners with 6 Sc.", "The relaxed crystal is itself among the listed phases, one from Alexandria.", "No lower state came from starting with parallel spins."]}, "run_times": {"relaxation_and_ground_state": ["The learned potential PET-MAD, first guess at the structure, which DFT may not use (8 atoms): 14 s on 4 vCPUs (AMD EPYC).", "r²SCAN single point, 5 runs (8 atoms): from 8 s (54 k-points, spin-polarised) to 21 s (600 k-points) on 4 vCPUs (AMD EPYC), summing to 74 s.", "r²SCAN relaxation, 2 runs (8 atoms): 9 s (240 k-points, 5 steps) and 13 s (600 k-points, 4 steps) on 16 vCPUs (AMD EPYC).", "r²SCAN single point with band energies (8 atoms, 250 k-points, bands at 246 k-points): 10 s on 16 vCPUs (AMD EPYC).", "r²SCAN single point with density of states (8 atoms, 128 k-points, 1,024-point k-mesh for the density of states): 22 s on 4 vCPUs (AMD EPYC).", "r²SCAN+SOC single point with density of states (8 atoms, 128 k-points, 1,024-point k-mesh for the density of states): 26 s on 16 vCPUs (AMD EPYC).", "Together these used 23 vCPU-minutes."]}}